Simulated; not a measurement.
{"material": "amorphous Ta₇₆Ti₂₄ oxide", "family": "optical oxide films and glasses", "design": {"base": "Ta", "second": "Ti", "second_percent": 24, "third": null, "third_percent": 0, "fourth": null, "fourth_percent": 0}, "nominal_atomic_percent": {"O": 70.41, "Ta": 22.49, "Ti": 7.1}, "method": "One cell of this glass, which learned potentials quenched from the melt and DFT then relaxed. One cell's values scatter about the glass's. Springs kept the hot anions from pairing. So fast a quench leaves more disorder than a real glass has, and the composition may really crystallise or unmix. VASP then calculated the cells in r²SCAN+rVV10 at one k-point, without spin. A cell counts as relaxed if no force is over 0.15 eV/Å. A learned potential proposes how the ions follow a strain or a field, and directions in which it slides are pinned. That can leave one cell's modulus a fifth too high. The moduli are Voigt's averages, an upper bound. Neighbours are counted within 1.32 times the cation's usual distance to its three nearest anions, and their means are over the cations. The mean bond length averages each kind of bond's median. The formation energy is from the elements' crystals and molecules, whose runs had their own cutoff and k-meshes, with no correction. The electrons' responses are plain r²SCAN's. The spectrum is of independent electrons on a finer mesh, with the empty bands raised by HSE06's shift. Tauc's line is fitted where α is 30,000 to 200,000 per cm, and no gap is given where it ends well below the cells' lowest transitions. The index is at 633 nm, from ε∞ in a finite field, with that spectrum's dispersion.", "check_against_measurements": {"summary": "Against measurements on dense films and bulk glasses of oxides and oxynitrides, this method's mean error, and its root-mean-square error in a change, were: density 1% low and 5% (45 cases); Young's modulus 18% low and 21% (29 cases); index 1% high and 3% (34 cases); dielectric constant κ 3% low and 37% (76 cases); Tauc gap 13% low and 23% (31 cases, and 1 with no value). Over amorphous materials of all sorts, they were 1% high and 2% for 50 bond lengths, and 1% high and 13% for 53 coordination numbers. No formation energy or thermal conductivity was compared.", "properties": {"density": {"bar": "met", "least_change_taken_as_resolved": "12%"}, "Young's modulus": {"bar": "missed, with an error in a change of 21% (23% among films), against a bar of 11% and 64% for predicting no change", "least_change_taken_as_resolved": "26%"}, "refractive index": {"bar": "missed, with an error in a change of 4.1% among films, against a bar of 3.5% and 19% for predicting no change", "least_change_taken_as_resolved": "7%"}, "dielectric constant κ": {"bar": "missed, with an error in a change of 37% (45% among films), against a bar of 15% and 90% for predicting no change", "least_change_taken_as_resolved": "57%"}, "Tauc gap": {"bar": "missed, with an error in a change of 23%, against a bar of 9% and 39% for predicting no change", "least_change_taken_as_resolved": "26%"}, "mean bond length": {"bar": "missed, with an error in a change of 2.7% among films, against a bar of 2% and 22% for predicting no change", "least_change_taken_as_resolved": "4%"}, "mean coordination number": {"bar": "missed, with an error in a change of 13% (15% among films), against a bar of 10% and 69% for predicting no change", "least_change_taken_as_resolved": "17%"}}}, "atoms_in_the_cell": {"O": 69, "Ta": 22, "Ti": 7}, "density_g_per_cm3": 7.005, "youngs_modulus_gpa": 97.262, "mean_coordination": 5.69, "mean_bond_length_angstrom": 1.957, "formation_energy_ev_per_atom": -3.082, "static_dielectric_constant": 20.723, "refractive_index": 2.193, "tauc_gap_ev": 4.396, "bulk_modulus_gpa": 87.882, "shear_modulus_gpa": 36.966, "electronic_dielectric_constant": 4.593, "hse06_gap_between_levels_at_gamma_ev": 4.523, "failures": [], "structure_from_the_learned_potential": {"cubic_cell_side_angstrom": 10.918, "positions_angstrom": {"O": [[6.483, 2.423, 5.475], [8.008, 10.583, 1.58], [5.028, 2.513, 2.239], [9.903, 8.421, 9.313], [1.84, 0.448, 4.148], [10.516, 10.224, 7.053], [6.42, 5.377, 2.87], [2.472, 10.345, 6.975], [0.601, 6.849, 3.621], [7.986, 3.78, 9.177], [5.711, 7.386, 0.912], [1.081, 9.065, 5.038], [4.143, 8.391, 10.205], [9.591, 0.722, 4.728], [5.116, 7.778, 8.181], [5.371, 4.884, 5.312], [10.787, 7.903, 1.226], [8.575, 1.873, 6.921], [1.483, 1.515, 1.284], [7.035, 1.196, 10.252], [9.313, 5.422, 7.923], [7.567, 7.625, 8.443], [2.134, 4.522, 0.916], [7.707, 9.443, 6.768], [6.893, 9.334, 10.173], [8.147, 4.264, 1.052], [4.287, 1.851, 10.879], [0.618, 5.753, 6.133], [5.12, 10.14, 1.233], [4.047, 10.711, 8.928], [7.99, 4.297, 5.473], [7.466, 1.446, 3.576], [9.281, 8.74, 3.535], [3.593, 4.566, 2.725], [1.9, 8.814, 9.233], [7.083, 9.888, 4.082], [2.653, 7.741, 6.878], [5.875, 4.699, 7.836], [9.6, 1.178, 9.292], [10.595, 10.593, 2.533], [0.257, 10.28, 10.83], [4.661, 0.146, 3.988], [10.888, 5.133, 1.985], [4.191, 2.718, 4.866], [6.959, 6.072, 10.11], [10.244, 3.695, 5.831], [9.395, 3.197, 3.43], [6.156, 2.11, 7.914], [9.978, 7.591, 6.399], [2.693, 7.012, 1.584], [10.9, 3.448, 10.679], [1.698, 4.101, 4.344], [4.379, 8.398, 3.194], [8.875, 6.21, 4.261], [9.717, 1.769, 1.095], [0.949, 6.389, 10.045], [3.126, 4.406, 6.442], [5.259, 4.682, 0.496], [1.572, 1.398, 9.453], [3.715, 2.3, 7.576], [4.995, 9.296, 6.295], [6.24, 7.551, 4.931], [8.34, 6.826, 1.655], [7.491, 6.343, 6.532], [1.156, 1.819, 6.309], [2.903, 6.418, 4.374], [2.471, 9.62, 1.517], [3.069, 3.68, 9.858], [1.037, 4.077, 8.138]], "Ta": [[3.943, 3.586, 0.889], [1.445, 0.036, 2.368], [3.406, 1.553, 9.257], [8.546, 2.374, 5.102], [7.875, 2.031, 8.749], [8.772, 10.552, 3.304], [5.171, 3.301, 6.786], [10.902, 1.203, 10.609], [4.077, 8.506, 1.263], [5.374, 9.329, 4.451], [1.315, 4.538, 9.937], [6.919, 5.776, 4.592], [3.467, 8.993, 8.228], [9.531, 5.542, 6.093], [9.731, 3.601, 1.665], [1.103, 10.836, 5.916], [9.332, 8.863, 7.526], [1.851, 5.672, 2.55], [1.27, 3.684, 6.244], [0.447, 8.311, 10.434], [1.557, 7.291, 5.418], [5.522, 1.772, 3.826]], "Ti": [[7.485, 5.484, 8.426], [9.787, 7.228, 2.709], [6.659, 10.7, 0.39], [6.058, 7.774, 9.925], [6.503, 8.02, 6.894], [6.969, 5.769, 1.116], [3.576, 4.55, 4.609]]}}, "structure_relaxed_by_dft": {"cubic_cell_side_angstrom": 10.871, "positions_angstrom": {"O": [[6.437, 2.409, 5.484], [7.955, 10.488, 1.584], [5.03, 2.483, 2.203], [9.896, 8.376, 9.311], [1.838, 0.427, 4.079], [10.487, 10.172, 7.033], [6.357, 5.353, 2.873], [2.459, 10.297, 6.928], [0.607, 6.79, 3.621], [7.928, 3.755, 9.151], [5.691, 7.351, 0.917], [1.084, 9.017, 4.987], [4.132, 8.336, 10.146], [9.587, 0.716, 4.732], [5.125, 7.719, 8.146], [5.384, 4.868, 5.308], [10.767, 7.876, 1.257], [8.501, 1.856, 6.929], [1.469, 1.536, 1.275], [6.973, 1.259, 10.309], [9.302, 5.389, 7.932], [7.581, 7.615, 8.405], [2.098, 4.45, 0.911], [7.704, 9.425, 6.735], [6.846, 9.359, 10.084], [8.044, 4.206, 1.032], [4.267, 1.818, 10.815], [0.638, 5.693, 6.117], [5.064, 10.093, 1.255], [4.097, 10.676, 8.838], [7.958, 4.282, 5.493], [7.448, 1.42, 3.6], [9.236, 8.686, 3.558], [3.595, 4.524, 2.694], [1.905, 8.815, 9.179], [7.022, 9.843, 4.069], [2.65, 7.699, 6.85], [5.85, 4.695, 7.821], [9.501, 1.116, 9.273], [10.532, 10.538, 2.511], [0.265, 10.258, 10.813], [4.596, 0.16, 4.007], [10.803, 5.127, 1.971], [4.168, 2.747, 4.82], [6.967, 6.086, 10.077], [10.219, 3.659, 5.811], [9.312, 3.209, 3.419], [6.016, 2.094, 7.967], [10.011, 7.552, 6.373], [2.693, 6.941, 1.587], [10.815, 3.437, 10.603], [1.698, 4.124, 4.272], [4.307, 8.372, 3.194], [8.868, 6.171, 4.255], [9.66, 1.75, 1.107], [0.983, 6.374, 10.006], [3.152, 4.444, 6.383], [5.247, 4.663, 0.456], [1.581, 1.375, 9.398], [3.607, 2.311, 7.453], [4.956, 9.276, 6.311], [6.2, 7.523, 4.925], [8.305, 6.774, 1.657], [7.498, 6.339, 6.512], [1.157, 1.807, 6.238], [2.922, 6.41, 4.336], [2.409, 9.524, 1.398], [3.084, 3.675, 9.782], [1.061, 4.04, 8.076]], "Ta": [[3.937, 3.552, 0.863], [1.43, 0.014, 2.304], [3.411, 1.558, 9.164], [8.508, 2.36, 5.106], [7.78, 2.006, 8.745], [8.733, 10.497, 3.307], [5.118, 3.309, 6.757], [10.845, 1.226, 10.545], [4.029, 8.431, 1.263], [5.315, 9.298, 4.452], [1.314, 4.523, 9.879], [6.937, 5.77, 4.57], [3.49, 8.965, 8.173], [9.516, 5.508, 6.096], [9.647, 3.586, 1.642], [1.083, 10.787, 5.859], [9.316, 8.806, 7.521], [1.817, 5.586, 2.555], [1.307, 3.663, 6.187], [0.503, 8.309, 10.417], [1.548, 7.251, 5.396], [5.492, 1.765, 3.816]], "Ti": [[7.463, 5.469, 8.397], [9.756, 7.19, 2.688], [6.593, 10.668, 0.423], [6.047, 7.777, 9.887], [6.502, 8.016, 6.865], [6.909, 5.74, 1.113], [3.638, 4.606, 4.562]]}}, "run_times": ["melt and quench on the learned potential PET-MAD-S 1.6 (with VASP's single points, to correct its pressure), 6 runs (98 atoms): 5,637 to 8,111 s each on 4 vCPUs (AMD EPYC, Intel Xeon).", "r²SCAN+rVV10 relaxation in VASP, 6 runs (98 atoms): 820 to 6,377 s each on 16 vCPUs (AMD EPYC).", "r²SCAN response to a field in VASP, 4 runs (98 atoms): 1,862 to 3,033 s each on 16 vCPUs (AMD EPYC).", "r²SCAN+rVV10 force constants in VASP, 4 runs (98 atoms): 597 to 1,219 s each on 16 vCPUs (AMD EPYC, Intel Xeon).", "r²SCAN+rVV10 elastic constants in VASP, 6 runs (98 atoms): 972 to 1,801 s each on 16 vCPUs (AMD EPYC, Intel Xeon).", "HSE06 levels in VASP, 4 runs (98 atoms): 188 to 574 s each on 16 vCPUs (AMD EPYC, Intel Xeon).", "r²SCAN optical spectrum in VASP, 4 runs (98 atoms): 743 to 996 s each on 16 vCPUs (AMD EPYC, Intel Xeon)."]}